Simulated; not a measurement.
{"formula": "MgTi2Si4O12", "space_group": "P1", "property": "magnetic ordering temperature, exchange couplings and magnons", "method": {"name": "r²SCAN+U (U = 1.4 eV on Ti) fit to collinear orders' energies, with a classical Monte Carlo", "program": "The DFT code and UppASD 6.0.2", "known_error": "On oxides and fluorides with a U it was mostly too low, and came within a quarter of the measured ordering temperature for 7 of 9 in our first test but only 1 of 11 in a second, where it gave 0.1 to 2 times the measured one, and it was far too high for a ferromagnetic iodide."}, "notes": ["The couplings are from the energies of collinear orders, with the relaxed crystal held. 24 runs were made, in cells of up to 76 atoms. The k-meshes have 12 to 24 points.", "The magnons are from linear spin-wave theory without anisotropy.", "The Curie–Weiss temperature is much rougher than an ordering temperature, and can have the wrong sign where couplings compete.", "A coupling's neighbours are the number of such pairs that an atom of its first site has, on average.", "With the same couplings, quantum spins S would have mean-field and Curie–Weiss temperatures (S + 1)/S times as large as these classical ones.", "With a U the couplings and magnons may still be too strong. Classical spins order too low, which can hide that in the temperature.", "An element's sites are numbered as they come in the structure.", "The remaining notes are on the crystal's structure and ground state.", "r²SCAN+U can choose the wrong magnetic order, or give one to a crystal that really has none.", "A U can give moments to a compound with one d electron that really has none, as it does the metal SrVO₃, and VO₂, whose ions really pair.", "With a U, an order of the d orbitals can distort a crystal far more than it really does."], "caution": "Some of these results are doubtful; see the notes after them.", "values": {"neel_temperature_K": 3.4, "mean_field_temperature_K": 37, "curie_weiss_temperature_K": -27, "model_keeps_the_order": true, "magnon_bandwidth_meV": 14, "fastest_magnon_speed_km_per_s": 4.8, "slowest_magnon_speed_km_per_s": 0.83, "mean_spins_with_what_they_induce_μB": {"Ti1": 1.0, "Ti2": 1.0}, "chief_couplings": [{"pair": "Ti1–Ti2", "distance_Å": 3.12, "neighbours": 1, "spins": "opposed", "J_meV": -8.2}, {"pair": "Ti1–Ti2", "distance_Å": 3.2, "neighbours": 1, "spins": "parallel", "J_meV": 1.1}, {"pair": "Ti1–Ti2", "distance_Å": 5.45, "neighbours": 1, "spins": "opposed", "J_meV": 0.1}, {"pair": "Ti1–Ti1", "distance_Å": 5.33, "neighbours": 2, "spins": "opposed", "J_meV": -0.1}, {"pair": "Ti1–Ti1", "distance_Å": 6.62, "neighbours": 2, "spins": "parallel", "J_meV": 0.12}, {"pair": "Ti2–Ti2", "distance_Å": 5.33, "neighbours": 2, "spins": "opposed", "J_meV": 0.05}, {"pair": "Ti2–Ti2", "distance_Å": 6.54, "neighbours": 2, "spins": "parallel", "J_meV": 0.09}]}, "structure": {"cell": {"a": 5.335, "b": 6.543, "c": 6.618, "alpha": 83.4, "beta": 74.75, "gamma": 74.98}, "sites": [["Mg", "1a", 0, 0, 0], ["Ti", "1a", 0.0081, 0.3862, 0.6228], ["Ti", "1a", 0.4992, 0.1898, 0.8127], ["Si", "1a", 0.0257, 0.894, 0.5185], ["Si", "1a", 0.4766, 0.6588, 0.9368], ["Si", "1a", 0.5221, 0.0667, 0.3397], ["Si", "1a", 0.9707, 0.48, 0.1162], ["O", "1a", 0.0331, 0.6654, 0.632], ["O", "1a", 0.0885, 0.3009, 0.9365], ["O", "1a", 0.1661, 0.6496, 0.0622], ["O", "1a", 0.3161, 0.9138, 0.3752], ["O", "1a", 0.4039, 0.2326, 0.5248], ["O", "1a", 0.4093, 0.9053, 0.8561], ["O", "1a", 0.59, 0.4745, 0.7694], ["O", "1a", 0.5973, 0.1424, 0.0953], ["O", "1a", 0.6829, 0.6232, 0.0863], ["O", "1a", 0.8284, 0.9388, 0.3566], ["O", "1a", 0.9148, 0.0719, 0.6987], ["O", "1a", 0.9622, 0.3699, 0.341]], "relaxed_in": "r²SCAN+U (U = 1.4 eV on Ti)", "starting_structure": "a calculated one from the Materials Project"}, "ground_state": {"method": "r²SCAN+U", "program": "dft", "energy_above_hull_meV_per_atom": 27, "magnetic_order": "antiferromagnetic"}, "notes_on_the_results": {"notes": ["They are fitted to E = −Σ J e·e over pairs of unit vectors, so a positive J favours parallel spins. There are 16 couplings, out to 7.3 Å, which take in those of longer bonds. Of the couplings, 9 are too small to tell from none, and taken as none. The fit misses the energies by 0.04 meV per spin, where those energies span 9.6 meV per spin.", "All of one atom's couplings add up to: Ti1 +9.69, Ti2 +9.33 meV. In such a sum each counts as positive where it favours this order. In the model, parallel spins lie 8.2 meV per spin above this order, with the structure held.", "In the model this order is stable against every small turn, so no spiral, canting or other order lies lower.", "In one direction its order has next to no stiffness, since its layers or chains are hardly coupled or since couplings cancel, and a lone layer or chain of such spins never quite orders. So the Monte Carlo's figure is only an estimate: the temperature at which the order spreads across the finite sample that was simulated, or across one of its layers. Whether and where the real crystal orders would depend on its anisotropy and on quantum fluctuations, which are left out.", "The remaining notes are on the crystal's structure and ground state.", "The crystal's relaxation began in space group C2 with 19 atoms in the primitive cell, and didn't keep that symmetry."]}, "run_times": {"this_property": ["r²SCAN+U single point, 24 runs (spin-polarised): from 19 s (38 atoms, 24 k-points) to 69 s (76 atoms, 18 k-points) on 16 vCPUs, summing to 16 min.", "UppASD, classical Heisenberg Monte Carlo temperature scan with the model's ground state and spin waves (4 spins and 14 couplings per cell, supercells of some thousands of spins): 36 s on 16 vCPUs (AMD EPYC).", "Together these used 4.4 vCPU-hours."]}}